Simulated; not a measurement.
{"capacitor": "A film of wurtzite Al₀.₆₇Sc₀.₃₃N (0001), 8 cation planes thick, at the polar bulk's lattice, between Mo(110) electrodes, with Al in place of all the outermost cations at the top face", "model": "It's a periodic stack at 0 K, which starts as one domain with abrupt, coherent interfaces, though the search may move their outermost anions. One slab of the electrode joins the film's top to the next image's bottom, which shorts the capacitor. The cell's area is 82.9 Å², each plane has 9 of the film's cations, and the electrodes are strained onto it. The alloy is one ordered arrangement, with the same composition in every layer, and its rarer cations in zigzag chains of neighbours across the film, so its gap can differ from a random alloy's. Unless a change is named, the film starts stoichiometric, in whole bilayers. Polarisation is counted from the flat, layered form's, so it points to the metal-polar face.", "method": "Plane-wave PAW DFT in VASP 6.6.1 at 520 eV, with 3 irreducible k-points, Gaussian smearing of 0.15 eV and no spin. For each face the learned potential PET-MAD proposed structures, from a basin-hopping search of the registry and the outermost atoms' places, at one orientation of the electrode. Where it found several low ones, they were ranked by three DFT steps each, in a film of 6 cation planes whose middle was held as in the bulk. The whole stack's atoms and its third cell vector were then relaxed in r²SCAN+rVV10, with PET-MAD proposing the steps. Every other method is a single point on that structure. A barrier is the distance from the Fermi level to the film's band edge, extrapolated to its outermost cations along the straight line of the electrostatic potential at its middle's atoms, whose slope is the field. In a polar (001) fluorite that line is fitted with a tail from each face, which falls to 31% a plane, so its field is the one that the middle would have without the faces' distortions. r²SCAN+rVV10's edges are those of a crystal that repeats the film's middle, on a Γ-centred mesh and without spin–orbit coupling. Each other method's edges are those, moved by its difference from r²SCAN+rVV10 in the bulk. r²SCAN+rVV10, PBEsol, LDA and RPBE, whose gaps are too small, are each self-consistent in the whole stack, as is TASK, whose gap is wider. The values with HSE06's edges keep r²SCAN+rVV10's potential and Fermi level in the stack. The polarisation is the Berry phase of the crystal that repeats the middle, and the displacement field adds the electrons' response to the film's field, by PBEsol's optical permittivity. A layer's offset is null where it lacks a fifth or more of the bulk's anions. A contact is a pair within 1.2 times the sum of its covalent radii, and isn't a bond where anions lie between two metals.", "known_errors": "These ideal interfaces miss our marks against measured ones, which are rough, oxidised and full of defects. Our 52 barriers with HSE06's edges are a mean of 0.6 eV (28%) off, counting three that we couldn't calculate as wholly wrong, and their changes between electrodes 0.47 eV (94%), with 71% of signs right. In GaN the Fermi level always came out too near the valence band, by up to 1.2 eV. In our own tests, HSE06 in the whole stack differed from its edges alone by a mean of 0.15 eV, and by up to 0.7 (25%). An electrode twice as thick moved two stacks' barriers by up to 0.07 eV (3%), and Quantum ESPRESSO matched VASP's PBEsol barriers to a mean of 0.01 eV (under 1%). The barriers' changes on switching also miss our mark. Eight are a mean of 0.7 eV (130%) from measured ones, which is worse than guessing no change. SrRuO₃'s screening length on BaTiO₃ is 2.1 and 3.4 times two measured ones. An electrode twice as thick moved two stacks' changes by 0.05 eV (14 and 10%). The four built-in voltages that we checked against measurements were a mean of 1.3 V (about 190%) off, and two had the wrong sign. These energies have no measured values to be checked against. Faces of nearly the same energy can have very different barriers, and the search can miss a lower one. Between HfO₂, Hf₀.₅Zr₀.₅O₂ and ZrO₂ on one electrode, beyond the usual shift between those films, 30% of the barriers differed by over 0.25 eV (14% of their mean), and the worst by 2.5 eV, which can reverse the change on switching. So such a difference may come from the face that was found, and not from the film or electrode.", "the_film's_bulk": {"lattice": "stress-free", "atoms_in_its_cell": 12, "that_cell's_r²SCAN+rVV10_edges_A": [5.636, 5.657, 4.96], "angles_deg": [90.0, 90.0, 119.9], "gaps_eV": {"r²SCAN+rVV10": 3.28, "PBEsol": 2.8, "LDA": 2.75, "RPBE": 2.94, "TASK": 3.93, "HSE06": 4.2}, "the_polar_phase's_r²SCAN+rVV10_polarisation_across_the_film_uC_per_cm2": 106.3, "its_PBEsol_optical_permittivity": 5.7}, "the_electrodes": {"crystal": "bcc Mo", "face": "Mo(110)", "r²SCAN+rVV10_bulk_a_b_c_A": [3.14, 3.14, 3.14], "principal_strains_to_fit_the_film_percent": [3.6, -4.3], "atomic_planes": 5, "atoms_in_its_first_plane": {"Mo": 12}}, "on_switching": {"about": "Each polarity has its own lowest interfaces, so these include any change in their bonding or registry, which a real electrode may not follow. The effective screening length is ε₀ times the barrier's change over the displacement field's, and is negative where that bonding outweighs the imperfect screening.", "the_bottom_electrode": {"electron_barrier_with_the_polarisation_pointing_away_less_towards_it_eV": {"r²SCAN+rVV10": -0.52, "PBEsol": -0.49, "LDA": -0.47, "RPBE": -0.5, "TASK": -0.55, "the_methods_agree_in_sign": "yes", "PBEsol_on_a_finer_k-mesh": -0.48}, "r²SCAN+rVV10_effective_screening_length_A": -0.021}, "the_top_electrode": {"electron_barrier_with_the_polarisation_pointing_away_less_towards_it_eV": {"r²SCAN+rVV10": -0.37, "PBEsol": -0.35, "LDA": -0.33, "RPBE": -0.36, "TASK": -0.37, "the_methods_agree_in_sign": "yes", "PBEsol_on_a_finer_k-mesh": -0.34}, "r²SCAN+rVV10_effective_screening_length_A": -0.015}, "built-in_voltage_as_the_top's_electron_barrier_less_the_bottom's_interpolated_to_no_displacement_field_V": {"the_methods_agree_in_sign": "too close to tell"}, "mean_of_the_two_electron_barriers_upwards_less_downwards_eV": {"r²SCAN+rVV10": -0.07, "PBEsol": -0.07, "LDA": -0.07, "RPBE": -0.07, "TASK": -0.09, "the_methods_agree_in_sign": "yes"}, "energy_polarised_upwards_less_downwards_J_per_m2": {"r²SCAN+rVV10": 0.1, "PBEsol": 0.03, "LDA": 0.03, "RPBE": 0.04, "the_methods_agree_in_sign": "too close to tell", "PBEsol_on_a_finer_k-mesh": 0.03}, "r²SCAN+rVV10_voltage_on_the_top_electrode_that_would_make_both_equally_stable_to_first_order_V": -0.05}, "what_the_change_does": {"about": "These are against the same capacitor with no change. The changed face was searched afresh, so they include any change in its reconstruction or registry, which can outweigh a small change's own effect.", "without_the_change": "It stays polar, with 103% of the bulk's polarisation across its middle.", "polarised_upwards": {"outcome": "It stays polar, with 101% of the bulk's polarisation across its middle.", "shift_of_the_top's_electron_barrier_eV": {"the_methods_agree_in_sign": "yes"}}, "polarised_downwards": {"outcome": "It stays polar, with 103% of the bulk's polarisation across its middle.", "shift_of_the_top's_electron_barrier_eV": {"r²SCAN+rVV10": -0.07, "PBEsol": -0.09, "LDA": -0.1, "RPBE": -0.08, "TASK": -0.03, "the_methods_agree_in_sign": "too close to tell"}}}, "polarised_upwards": {"outcome": "It stays polar, with 101% of the bulk's polarisation across its middle.", "between_the_outermost_cation_planes_A": 17.41, "barriers_at_the_bottom_and_top_eV": {"HSE06's edges on r²SCAN+rVV10's line-up": {"for_electrons": [1.27, 1.7], "for_holes": [2.92, 2.49]}, "r²SCAN+rVV10": {"for_electrons": [0.93, 1.36], "for_holes": [2.34, 1.92]}, "PBEsol": {"for_electrons": [0.7, 1.08], "for_holes": [2.08, 1.7]}, "LDA": {"for_electrons": [0.67, 1.03], "for_holes": [2.07, 1.71]}, "RPBE": {"for_electrons": [0.8, 1.19], "for_holes": [2.14, 1.74]}, "TASK": {"for_electrons": [1.26, 1.72], "for_holes": [2.65, 2.19]}, "PBEsol_on_a_finer_k-mesh": {"for_electrons": [0.71, 1.08], "for_holes": [2.08, 1.71]}}, "r²SCAN+rVV10_in_the_middle": {"upward_polarisation_of_its_structure_at_no_field_uC_per_cm2": 107.7, "upward_displacement_field_uC_per_cm2": 108.9, "strain_across_the_film_percent": 0.4}, "r²SCAN+rVV10_cation_planes_from_the_bottom": {"height_A": [0.0, 2.47, 4.96, 7.46, 9.95, 12.42, 14.9, 17.41], "cations'_offset_above_their_layer's_anions_A": [0.54, 0.51, 0.51, 0.52, 0.52, 0.5, 0.52, 0.53], "that_offset_in_the_bulk_A": [0.5, 0.5, 0.5, 0.5, 0.5, 0.5, 0.5, 0.5], "states_at_the_Fermi_level_per_eV_and_cation": [0.04, 0.0045, 0.00059, 9.5e-05, 0.00024, 0.0012, 0.012, 0.026], "cations'_mean_Bader_charge_e": [2.18, 2.23, 2.23, 2.22, 2.22, 2.22, 2.22, 2.13]}, "r²SCAN+rVV10_interfaces": {"bottom": {"outermost_cations_to_the_electrode's_first_plane_A": 2.55, "that_plane's_buckling_A": 0.29, "outermost_non-metals'_heights_beyond_those_cations_A": {"N": [0.18, 0.21, 0.31, 0.45, 0.65, 0.68, 0.68, 0.84, 0.86]}, "contacts_from_the_film_to_the_electrode": [{"pair": "N–Mo", "per_nm2": 19.3, "shortest_and_mean_A": [2.07, 2.33]}, {"pair": "Al–Mo", "per_nm2": 13.3, "shortest_and_mean_A": [2.66, 2.92]}, {"pair": "Sc–Mo", "per_nm2": 15.7, "shortest_and_mean_A": [2.75, 3.29]}], "Bader_charge_of_the_electrode's_nearer_half_e_per_nm2": 3.35, "outermost_non-metals'_mean_Bader_charges_e": {"N": -2.01}, "search": "PET-MAD relaxed 192 structures, and DFT tried 4. In J/m² over the chosen one they had 0.00, 0.31, 0.23, 0.30 in r²SCAN+rVV10, roughly, and 0.00, 0.25, 0.29, 0.30 on PET-MAD."}, "top": {"outermost_cations_to_the_electrode's_first_plane_A": 2.52, "that_plane's_buckling_A": 0.46, "outermost_non-metals'_heights_beyond_those_cations_A": {"N": [-0.63, -0.58, -0.57, -0.57, -0.56, -0.53, -0.49, -0.42, -0.38]}, "contacts_from_the_film_to_the_electrode": [{"pair": "N–Mo", "per_nm2": 1.2, "shortest_and_mean_A": [2.62, 2.62]}, {"pair": "Al–Mo", "per_nm2": 24.1, "shortest_and_mean_A": [2.69, 2.93]}], "Bader_charge_of_the_electrode's_nearer_half_e_per_nm2": -3.05, "outermost_non-metals'_mean_Bader_charges_e": {"N": -2.32}, "search": "PET-MAD relaxed 192 structures, and DFT tried 4. In J/m² over the chosen one they had 0.01, 0.00, 0.22, 0.21 in r²SCAN+rVV10, roughly, and -0.01, 0.00, 0.18, 0.20 on PET-MAD."}}, "r²SCAN+rVV10_structure": {"formula": "Sc21N72Al51Mo60", "cell_A": [[5.636, 0.0, 0.0], [-2.818, 14.715, 0.0], [-2.542, 4.58, 31.331]], "only_these_atoms_are_printed": "those from 0.7 Å inside the outermost cations' planes to 3.7 Å outside", "atoms_x_y_z_A": "Mo -0.51 10.32 -2.71; Mo 4.47 0.41 -2.66; Mo 1.86 7.60 -2.64; Mo 3.90 5.17 -2.59; Mo 0.75 12.56 -2.58; Mo 0.09 2.67 -2.54; Mo 0.82 5.28 -2.52; Mo 1.72 0.12 -2.52; Mo -1.07 7.84 -2.51; Mo 2.74 2.80 -2.49; Mo -2.27 12.55 -2.44; Mo 2.32 9.91 -2.42; N -0.88 11.62 -0.86; N 4.44 1.85 -0.84; N 1.57 3.00 -0.68; N 1.92 12.91 -0.68; N 1.73 6.64 -0.65; N -0.99 7.98 -0.45; N -0.90 4.92 -0.31; N 2.16 9.81 -0.21; N -0.81 14.66 -0.18; Sc 0.05 9.75 -0.09; Sc 5.58 0.06 -0.07; Sc 2.65 4.84 -0.04; Al 0.10 13.04 0.00; Al 2.73 1.63 0.01; Al 2.96 11.48 0.03; Al 2.86 8.07 0.04; Al -0.15 3.24 0.05; Al -0.02 6.53 0.07; N 2.86 11.42 16.79; N 0.02 3.23 16.83; N 0.02 13.02 16.84; N 2.88 1.60 16.85; N 2.86 8.14 16.85; N 0.00 6.54 16.88; N 0.07 9.77 16.92; N 2.79 4.88 17.00; N -2.78 14.67 17.04; Al 1.99 9.80 17.37; Al -0.93 11.38 17.39; Al -0.86 14.67 17.41; Al 1.89 3.20 17.41; Al 1.88 13.01 17.41; Al -0.90 4.87 17.42; Al 1.86 6.56 17.42; Al -0.92 8.17 17.44; Al 4.75 1.63 17.45; Mo -2.70 14.70 19.65; Mo 2.10 4.87 19.78; Mo 0.98 9.81 19.92; Mo 0.15 7.25 19.93; Mo -1.79 9.88 19.94; Mo 2.96 7.42 19.95; Mo 1.04 2.47 19.96; Mo -0.80 12.30 19.97; Mo 2.02 12.19 19.99; Mo 2.93 0.01 20.00; Mo 3.87 2.47 20.01; Mo -0.78 4.86 20.11"}}, "polarised_downwards": {"outcome": "It stays polar, with 103% of the bulk's polarisation across its middle.", "between_the_outermost_cation_planes_A": 17.37, "barriers_at_the_bottom_and_top_eV": {"HSE06's edges on r²SCAN+rVV10's line-up": {"for_electrons": [1.79, 1.32], "for_holes": [2.51, 2.98]}, "r²SCAN+rVV10": {"for_electrons": [1.45, 0.98], "for_holes": [1.94, 2.4]}, "PBEsol": {"for_electrons": [1.19, 0.73], "for_holes": [1.71, 2.17]}, "LDA": {"for_electrons": [1.14, 0.69], "for_holes": [1.71, 2.16]}, "RPBE": {"for_electrons": [1.3, 0.84], "for_holes": [1.75, 2.21]}, "TASK": {"for_electrons": [1.81, 1.36], "for_holes": [2.22, 2.67]}, "PBEsol_on_a_finer_k-mesh": {"for_electrons": [1.19, 0.74], "for_holes": [1.71, 2.17]}}, "r²SCAN+rVV10_in_the_middle": {"upward_polarisation_of_its_structure_at_no_field_uC_per_cm2": -110.0, "upward_displacement_field_uC_per_cm2": -111.3, "strain_across_the_film_percent": 0.4}, "r²SCAN+rVV10_cation_planes_from_the_bottom": {"height_A": [0.0, 2.52, 5.01, 7.5, 9.99, 12.48, 14.98, 17.37], "cations'_offset_above_their_layer's_anions_A": [-0.55, -0.52, -0.52, -0.52, -0.52, -0.53, -0.51, -0.48], "that_offset_in_the_bulk_A": [-0.5, -0.5, -0.5, -0.5, -0.5, -0.5, -0.5, -0.5], "states_at_the_Fermi_level_per_eV_and_cation": [0.052, 0.011, 0.0013, 0.00026, 7.5e-05, 0.00038, 0.0038, 0.012], "cations'_mean_Bader_charge_e": [2.03, 2.22, 2.22, 2.22, 2.22, 2.22, 2.23, 2.37]}, "r²SCAN+rVV10_interfaces": {"bottom": {"outermost_cations_to_the_electrode's_first_plane_A": 2.59, "that_plane's_buckling_A": 0.45, "outermost_non-metals'_heights_beyond_those_cations_A": {"N": [-0.65, -0.62, -0.61, -0.6, -0.57, -0.56, -0.52, -0.52, -0.31]}, "contacts_from_the_film_to_the_electrode": [{"pair": "N–Mo", "per_nm2": 1.2, "shortest_and_mean_A": [2.61, 2.61]}, {"pair": "Al–Mo", "per_nm2": 14.5, "shortest_and_mean_A": [2.76, 2.91]}, {"pair": "Sc–Mo", "per_nm2": 16.9, "shortest_and_mean_A": [2.79, 3.46]}], "Bader_charge_of_the_electrode's_nearer_half_e_per_nm2": -3.21, "outermost_non-metals'_mean_Bader_charges_e": {"N": -2.21}, "search": "PET-MAD relaxed 192 structures, and DFT tried 4. In J/m² over the chosen one they had 0.00, 0.04, 0.25, 0.27 in r²SCAN+rVV10, roughly, and 0.00, 0.20, 0.25, 0.26 on PET-MAD."}, "top": {"outermost_cations_to_the_electrode's_first_plane_A": 2.51, "that_plane's_buckling_A": 0.27, "outermost_non-metals'_heights_beyond_those_cations_A": {"N": [0.14, 0.18, 0.38, 0.42, 0.55, 0.57, 0.69, 0.71, 0.71]}, "contacts_from_the_film_to_the_electrode": [{"pair": "N–Mo", "per_nm2": 20.5, "shortest_and_mean_A": [2.18, 2.39]}, {"pair": "Al–Mo", "per_nm2": 22.9, "shortest_and_mean_A": [2.63, 2.92]}], "Bader_charge_of_the_electrode's_nearer_half_e_per_nm2": 3.06, "outermost_non-metals'_mean_Bader_charges_e": {"N": -2.14}, "search": "PET-MAD relaxed 192 structures, and DFT tried 3. In J/m² over the chosen one they had 0.00, 0.02, 0.19 in r²SCAN+rVV10, roughly, and 0.00, 0.17, 0.28 on PET-MAD."}}, "r²SCAN+rVV10_structure": {"formula": "Al51N72Sc21Mo60", "cell_A": [[5.636, 0.0, 0.0], [-2.818, 14.715, 0.0], [1.153, -4.77, 31.292]], "only_these_atoms_are_printed": "those from 0.7 Å inside the outermost cations' planes to 3.7 Å outside", "atoms_x_y_z_A": "Mo -1.57 9.81 -2.74; Mo 3.17 0.01 -2.73; Mo -0.63 4.84 -2.67; Mo 1.33 2.43 -2.66; Mo 4.15 2.38 -2.65; Mo 2.29 4.85 -2.60; Mo 0.26 7.28 -2.58; Mo 3.06 7.42 -2.57; Mo 2.25 12.18 -2.54; Mo -0.57 12.27 -2.54; Mo 1.18 9.77 -2.47; Mo 0.36 0.02 -2.29; Al -1.84 12.99 -0.07; Al 3.87 6.48 -0.03; Al 0.98 1.68 -0.03; Al 1.01 11.41 -0.01; Al 3.78 3.25 0.00; Al 1.07 8.10 0.01; Sc 0.88 14.69 0.02; Sc -1.81 9.80 0.03; Sc 0.94 4.83 0.07; N -2.62 14.69 0.31; N 0.29 9.75 0.52; N 3.01 4.88 0.52; N 2.87 7.98 0.56; N -0.06 12.86 0.57; N 0.01 6.64 0.60; N 2.79 11.57 0.61; N 2.76 1.77 0.62; N -0.07 3.09 0.65; Al -2.76 14.70 17.25; Al 2.94 4.79 17.26; Al 0.14 9.80 17.31; Al 2.86 1.63 17.36; Al 0.07 3.15 17.38; Al 0.08 13.06 17.41; Al 2.92 11.43 17.42; Al 2.86 8.11 17.46; Al 0.04 6.56 17.46; N 0.99 14.70 17.51; N -1.74 9.79 17.55; N 1.03 4.83 17.75; N 3.86 3.21 17.79; N 1.01 1.54 17.92; N 1.00 8.22 17.94; N 3.72 6.36 18.06; N 1.04 11.43 18.08; N -1.88 13.11 18.08; Mo -0.23 5.11 19.77; Mo 3.53 0.13 19.80; Mo -1.50 9.81 19.81; Mo -0.53 12.31 19.85; Mo 0.66 0.13 19.86; Mo 2.41 12.39 19.86; Mo 1.40 9.96 19.87; Mo 4.18 2.64 19.87; Mo 2.32 5.09 19.91; Mo 1.49 2.51 19.93; Mo 0.58 7.55 20.01; Mo 3.50 7.40 20.04"}}, "run_times": ["r²SCAN+rVV10 relaxation of the film's bulk crystal in VASP (12 atoms): 1,844 s on 32 vCPUs (AMD EPYC).", "r²SCAN+rVV10, PBEsol, LDA, RPBE, TASK band edges of the film's bulk crystal in VASP (12 atoms): 82 s on 32 vCPUs (Intel Xeon).", "HSE06 band edges of the film's bulk crystal in VASP (12 atoms): 927 s on 32 vCPUs (AMD EPYC).", "r²SCAN+rVV10 Berry phases and PBEsol optical permittivity of the film's bulk crystal in VASP (12 atoms): 672 s on 32 vCPUs (AMD EPYC).", "r²SCAN+rVV10 relaxation of an electrode's bulk crystal in VASP (2 atoms): 164 s on 16 vCPUs (AMD EPYC).", "search for an interface's structure with the learned potential PET-MAD, 4 runs (132 atoms): 573 to 811 s each on 32 vCPUs (AMD EPYC).", "first relaxation of a capacitor with the learned potential PET-MAD, 17 runs (168 to 204 atoms): 15 to 56 s each on 8 vCPUs (AMD EPYC).", "r²SCAN+rVV10 relaxation of a capacitor in VASP, with steps from PET-MAD, 20 runs (168 to 204 atoms): 1,887 to 8,965 s each on 32 vCPUs (AMD EPYC, Intel Xeon).", "r²SCAN+rVV10 single point of a capacitor in VASP, with Bader charges by critic2, 3 runs (204 atoms): 1,438 to 2,591 s each on 32 vCPUs (AMD EPYC, Intel Xeon).", "PBEsol, LDA, RPBE single points of a capacitor in VASP, 3 runs (204 atoms): 1,932 to 2,712 s each on 32 vCPUs (AMD EPYC, Intel Xeon).", "PBEsol single point of a capacitor in VASP, 3 runs (204 atoms): 1,030 to 1,116 s each on 32 vCPUs (AMD EPYC, Intel Xeon).", "r²SCAN+rVV10 single point of a capacitor with spin in VASP, 3 runs (204 atoms): 2,960 to 5,761 s each on 32 vCPUs (AMD EPYC, Intel Xeon).", "TASK single point of a capacitor in VASP, 3 runs (204 atoms): 1,879 to 3,376 s each on 32 vCPUs (AMD EPYC, Intel Xeon).", "r²SCAN+rVV10 band edges and Berry phase of a crystal that repeats the film's middle in VASP, 3 runs (12 atoms): 94 to 272 s each on 32 vCPUs (AMD EPYC)."]}